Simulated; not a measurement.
{"formula": "LaScTe2", "space_group": "R3m", "property": "plasma frequency and Fermi velocity", "method": {"name": "r²SCAN+rVV10", "program": "The DFT code and BoltzTraP2 26.3.1", "known_error": "In our tests on 28 metals, its plasma frequencies missed the measured ones by 13% in the median and were mostly too high, most of all in the magnets Fe and FeSn, at 1.7 and 2.6 times the measured."}, "notes": ["BoltzTraP2 interpolated the bands from 111 irreducible k-points. The sums over the Fermi surface are at 300 K, without spin–orbit coupling. The plasma frequency is Drude's, unscreened. All electrons are taken to have one mean free path λ, which isn't calculated. Correlations that make electrons heavier are left out.", "These are the figures of the magnetic order that is given, and can change much with that order."], "caution": "The crystal's structure or ground state is in some doubt; see the notes after the results.", "values": {"plasma_frequency_eV": 1.79, "rms_fermi_velocity_1e5_m_per_s": 2.84, "resistivity_times_mean_free_path_1e-16_ohm_m2": 47.4, "lowest_plasma_frequency_eV": 1.59, "highest_plasma_frequency_eV": 1.88, "resistivity_times_mean_free_path_along_best_axis_1e-16_ohm_m2": 45.8, "resistivity_times_mean_free_path_along_worst_axis_1e-16_ohm_m2": 50.7}, "structure": {"cell": {"a": 4.231, "c": 22.678}, "sites": [["La", "3a", 0, 0, 0], ["Sc", "3a", 0, 0, 0.1733], ["Te", "3a", 0, 0, 0.5751], ["Te", "3a", 0, 0, 0.7633]], "relaxed_in": "r²SCAN+rVV10", "starting_structure": "a calculated one from the Alexandria database"}, "ground_state": {"method": "r²SCAN+rVV10", "program": "dft", "energy_above_hull_meV_per_atom": 38, "magnetic_order": "antiferromagnetic", "kind_of_order_is_decided_in_this_method": false}, "notes_on_the_results": {"notes": ["The plasma frequency is 1.88 eV in the ab plane and 1.59 along c, with a root mean square of 1.79. On their own k-mesh, these sums have 0.44 states per eV and atom at the Fermi level.", "The resistivity times λ is 45.8 × 10⁻¹⁶ Ω m² in the ab plane and 50.7 along c, with a harmonic mean of 47.4.", "The remaining notes are on the crystal's structure and ground state.", "The magnetic order is undecided, since the lowest states are too close to rank with confidence. Only some starts reach its moments, and DFT often gives such a metal moments that the real one lacks, so this one's may not be real."]}, "run_times": {"this_property": ["r²SCAN+rVV10 single point with band energies, 3 runs (8 atoms, 1,024 k-points, spin-polarised): from 50 s (bands at 111 k-points) to 77 s (bands at 320 k-points) on 16 vCPUs (AMD EPYC), summing to 3.1 min.", "BoltzTraP2, band interpolation and Boltzmann transport, 2 runs (8 atoms): 4 s (12 bands, 40 irreducible k-points) and 4 s (14 bands, 111 irreducible k-points) on 4 vCPUs (Intel Xeon).", "Together these used 50 vCPU-minutes."]}}